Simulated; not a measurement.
{"formula": "BaPt5Sn2", "space_group": "Immm", "property": "relaxed structure and formation energy", "method": {"name": "r²SCAN", "program": "our DFT code", "known_error": "On alloys and other crystals with few anions or none in our tests, it missed measured formation enthalpies by 0.05 eV per atom and volumes by 1.5% on average. Its competing phases and elements may have used any of our builds. Put on one zero, their energies agreed within 0.13 meV per atom in nine of ten, but about one magnetic run in fifty ended in another state."}, "notes": ["The values with spin–orbit coupling rest on a further run, with no atom moved. All the others leave it out. In our tests on six compounds, our DFT code and VASP differed by 0.01 eV per atom on average in the coupling's effect on the formation energy.", "The hull is built from a list of measured and predicted phases of these elements, in the same method. Most of those were relaxed by a learned potential and then loosely by DFT, which in a few left the potential's cell as it was.", "In our tests the cohesive energies of 22 transition metals missed by 0.4 eV per atom on average, and a compound carries its elements' errors in proportion.", "The states at the Fermi level are averaged over about 0.1 eV.", "A label such as Pt1 counts that element's sites, in the structure's order.", "The formation energy is relative to bcc Ba, fcc Pt and grey Sn.", "Our list of phases has no other structure of this formula, so none was compared.", "r²SCAN puts grey tin, the reference for Sn, about 0.1 eV per atom too far below white tin, the metal (against the real difference in Mehl et al., arXiv:2010.07168). So a metal's formation energy can be about 0.1 eV too high for each Sn atom, as our fit to measured intermetallics also finds, with a wide scatter. That changes its energy above the hull only where elemental Sn is a competing phase."], "structure": {"cell": {"a": 4.149, "b": 7.384, "c": 10.7}, "sites": [["Ba", "2a", 0, 0, 0], ["Pt", "2d", 0.5, 0, 0.5], ["Pt", "8l", 0, 0.189, 0.3649], ["Sn", "4j", 0.5, 0, 0.2539]], "relaxed_in": "r²SCAN", "before_relaxation": {"source": "a guess, made by putting other elements into a known structure and scaling its cell", "space_group": "Immm", "cell": {"a": 4.253, "b": 7.61, "c": 10.536}, "sites": [["Ba", "2a", 0, 0, 0], ["Pt", "2d", 0.5, 0, 0.5], ["Pt", "8l", 0, 0.1921, 0.3495], ["Sn", "4j", 0.5, 0, 0.2551]]}}, "values": {"formation_energy_eV_per_atom": -0.537, "energy_above_hull_meV_per_atom": 124, "cohesive_energy_eV_per_atom": 5.16, "band_gap_eV": 0.0, "states_at_fermi_level_per_eV_per_atom": 0.57, "unenhanced_sommerfeld_coefficient_mJ_per_K2_per_mol_of_atoms": 1.34, "density_g_per_cm3": 13.68, "volume_Å3_per_atom": 20.49, "magnetic_order": "none", "formation_energy_with_spin_orbit_eV_per_atom": -0.495, "band_gap_with_spin_orbit_eV": 0.0, "states_at_fermi_level_with_spin_orbit_per_eV_per_atom": 0.56, "dimensions_of_bonding": 3, "is_polar": false, "nearest_neighbours_Å": {"Pt–Sn": 2.62, "Ba–Pt": 3.42}, "neighbours": {"Ba": "10 Pt (8 at 3.42 and 2 at 3.69 Å) and 4 Sn at 3.42 Å", "Pt1": "2 Sn at 2.63 Å, 8 Pt at 2.89 Å and 2 Ba at 3.69 Å", "Pt2": "3 Sn (1 at 2.62 and 2 at 2.77 Å), 6 Pt (1 at 2.79, 3 at 2.89 and 2 at 3.34 Å) and 2 Ba at 3.42 Å", "Sn": "7 Pt (2 at 2.62, 1 at 2.63 and 4 at 2.77 Å) and 2 Ba at 3.42 Å"}, "lowest_mixture_of_other_formulas": [{"formula": "PtSn", "space_group": "P6_3/mmc", "share_of_atoms": 0.5, "formation_energy_eV_per_atom": -0.607, "structure_is_from": "the Materials Project"}, {"formula": "BaPt2", "space_group": "Fd-3m", "share_of_atoms": 0.25, "formation_energy_eV_per_atom": -0.863, "structure_is_from": "the Materials Project"}, {"formula": "BaPt5", "space_group": "P6/mmm", "share_of_atoms": 0.25, "formation_energy_eV_per_atom": -0.566, "structure_is_from": "the Materials Project"}], "energy_above_that_mixture_meV_per_atom": 124}, "notes_on_the_results": {"notes": ["DFT reaches this structure both by itself and after a learned potential has taken the relaxation's first steps. No distortion of lower symmetry was looked for, except any that an order of spins or orbitals brings, so the crystal may be unstable against one.", "No lower state came from starting with parallel spins."]}, "run_times": {"relaxation_and_ground_state": ["The learned potential PET-MAD, first guess at the structure, which DFT may not use (8 atoms): 9 s on 4 vCPUs (AMD EPYC).", "Our DFT code, r²SCAN single point, 6 runs (8 atoms): from 13 s (72 k-points, spin-polarised) to 21 s (540 k-points) on 4 vCPUs (AMD EPYC), summing to 95 s.", "Our DFT code, r²SCAN relaxation (8 atoms, 288 k-points, 6 steps): 11 s on 16 vCPUs (AMD EPYC).", "Our DFT code, r²SCAN relaxation (8 atoms, 128 k-points, 5 steps): 19 s on 4 vCPUs (AMD EPYC).", "Our DFT code, r²SCAN single point with band energies (8 atoms, 288 k-points, bands at 233 k-points): 17 s on 16 vCPUs (AMD EPYC).", "Our DFT code, r²SCAN single point with density of states (8 atoms, 135 k-points, 1,080-point k-mesh for the density of states): 12 s on 16 vCPUs (AMD EPYC).", "Our DFT code, r²SCAN+SOC single point with density of states (8 atoms, 135 k-points, 1,080-point k-mesh for the density of states): 29 s on 16 vCPUs (AMD EPYC).", "Together these used 27 vCPU-minutes."]}}